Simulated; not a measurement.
{"formula": "K2MoCl6", "space_group": "C2/m", "property": "infrared spectrum", "method": {"name": "r²SCAN+U+rVV10 (U = 2.7 eV on Mo), from the harmonic vibrations at Γ and the Born charges, with those charges from Berry phases, and with the electronic permittivity in HSE06", "program": "dft", "known_error": "In our tests of r²SCAN on 200 measured infrared and Raman lines of 41 crystals, half of the frequencies were within 1.6% and nine in ten within 7%, soft ones worst, but no intensity was compared with a measurement; none of those tests was on a magnet."}, "notes": ["In our tests HSE06's electronic permittivity was 5% below the measured one in MnO, and 7 to 25% below PBEsol+U's in four oxides.", "By symmetry, the optical modes are 7Ag + 5Bg, seen in Raman spectra alone; and 5Au + 7Bu, seen in infrared spectra alone.", "Only a few kinds of bond are examined in naming a mode's motion, so it may also stretch others.", "The magnetic order has less symmetry than the atoms, and the modes are averaged over its domains, so any splitting that it causes is left out.", "The lines are at their harmonic, transverse frequencies, and a negative one is imaginary. Stability away from Γ wasn't calculated. Intensities are areas, averaged over directions and for a mole of the formula as it's written. A relative one has the largest as 100, and is null where symmetry forbids the line. Brackets give the direction of the field that is absorbed. Only the main shares of the kinetic energy are given.", "The remaining notes are on the crystal's structure and ground state.", "A real form can lie above another if it is made at high pressure or temperature. DFT can also misrank two forms, as r²SCAN puts rutile above anatase, and hcp Co above bcc.", "r²SCAN+U+rVV10 can choose the wrong magnetic order, or give one to a crystal that really has none.", "With a U, an order of the d orbitals can distort a crystal far more than it really does."], "caution": "Some of these results are doubtful; see the notes after them.", "values": {"infrared_active_lines": 12, "strongest_line_cm-1": 333, "its_intensity_km_per_mol": 363, "total_intensity_km_per_mol": 1403, "highest_polar_longitudinal_frequency_cm-1": 370, "lines": [{"frequency_cm-1": -12, "symmetry": "Bg", "relative_intensity": null, "raman_active": true, "kinetic_energy": "Cl 97%", "motion": "turns MoCl₆ groups"}, {"frequency_cm-1": 41, "symmetry": "Bg", "relative_intensity": null, "raman_active": true, "kinetic_energy": "Cl 99%", "motion": "turns MoCl₆ groups"}, {"frequency_cm-1": 56, "symmetry": "Ag", "relative_intensity": null, "raman_active": true, "kinetic_energy": "Cl 97%", "motion": "turns MoCl₆ groups"}, {"frequency_cm-1": 76, "symmetry": "Bg", "relative_intensity": null, "raman_active": true, "kinetic_energy": "K 94%"}, {"frequency_cm-1": 77, "symmetry": "Au (∥ b)", "relative_intensity": 23, "raman_active": false, "kinetic_energy": "K 75%, Cl 17%"}, {"frequency_cm-1": 80, "symmetry": "Bu (⊥ b)", "relative_intensity": 21, "raman_active": false, "kinetic_energy": "K 79%"}, {"frequency_cm-1": 83, "symmetry": "Ag", "relative_intensity": null, "raman_active": true, "kinetic_energy": "K 98%"}, {"frequency_cm-1": 95, "symmetry": "Ag", "relative_intensity": null, "raman_active": true, "kinetic_energy": "K 94%"}, {"frequency_cm-1": 98, "symmetry": "Bu (⊥ b)", "relative_intensity": 12, "raman_active": false, "kinetic_energy": "K 65%, Cl 22%"}, {"frequency_cm-1": 112, "symmetry": "Au (∥ b)", "relative_intensity": 0, "raman_active": false, "kinetic_energy": "Cl 99%", "motion": "bends MoCl₆ groups"}, {"frequency_cm-1": 116, "symmetry": "Bu (⊥ b)", "relative_intensity": 15, "raman_active": false, "kinetic_energy": "Cl 86%", "motion": "bends MoCl₆ groups"}, {"frequency_cm-1": 124, "symmetry": "Au (∥ b)", "relative_intensity": 2, "raman_active": false, "kinetic_energy": "Cl 96%", "motion": "bends MoCl₆ groups"}, {"frequency_cm-1": 163, "symmetry": "Bg", "relative_intensity": null, "raman_active": true, "kinetic_energy": "Cl 100%", "motion": "stretches Mo–Cl antisymmetrically"}, {"frequency_cm-1": 165, "symmetry": "Ag", "relative_intensity": null, "raman_active": true, "kinetic_energy": "Cl 98%", "motion": "bends MoCl₆ groups"}, {"frequency_cm-1": 167, "symmetry": "Bu (⊥ b)", "relative_intensity": 19, "raman_active": false, "kinetic_energy": "Cl 70%, Mo 29%", "motion": "bends MoCl₆ groups"}, {"frequency_cm-1": 175, "symmetry": "Au (∥ b)", "relative_intensity": 7, "raman_active": false, "kinetic_energy": "Cl 75%, Mo 25%", "motion": "bends MoCl₆ groups"}, {"frequency_cm-1": 176, "symmetry": "Bg", "relative_intensity": null, "raman_active": true, "kinetic_energy": "Cl 98%", "motion": "bends MoCl₆ groups"}, {"frequency_cm-1": 180, "symmetry": "Bu (⊥ b)", "relative_intensity": 16, "raman_active": false, "kinetic_energy": "Cl 73%, Mo 25%", "motion": "bends MoCl₆ groups"}, {"frequency_cm-1": 180, "symmetry": "Ag", "relative_intensity": null, "raman_active": true, "kinetic_energy": "Cl 97%", "motion": "bends MoCl₆ groups"}, {"frequency_cm-1": 261, "symmetry": "Ag", "relative_intensity": null, "raman_active": true, "kinetic_energy": "Cl 100%", "motion": "stretches Mo–Cl antisymmetrically"}, {"frequency_cm-1": 323, "symmetry": "Au (∥ b)", "relative_intensity": 88, "raman_active": false, "kinetic_energy": "Cl 58%, Mo 42%", "motion": "stretches Mo–Cl antisymmetrically"}, {"frequency_cm-1": 323, "symmetry": "Bu (⊥ b)", "relative_intensity": 85, "raman_active": false, "kinetic_energy": "Cl 64%, Mo 36%", "motion": "stretches Mo–Cl antisymmetrically"}, {"frequency_cm-1": 333, "symmetry": "Bu (⊥ b)", "relative_intensity": 100, "raman_active": false, "kinetic_energy": "Cl 63%, Mo 37%", "motion": "stretches Mo–Cl antisymmetrically"}, {"frequency_cm-1": 339, "symmetry": "Ag", "relative_intensity": null, "raman_active": true, "kinetic_energy": "Cl 100%", "motion": "stretches Mo–Cl symmetrically"}]}, "structure": {"cell": {"a": 11.759, "b": 6.939, "c": 7.168, "beta": 126.97}, "sites": [["K", "4i", 0.2475, 0, 0.7406], ["Mo", "2a", 0, 0, 0], ["Cl", "4i", 0.2496, 0, 0.2985], ["Cl", "8j", 0.0284, 0.2428, 0.7917]], "relaxed_in": "r²SCAN+U+rVV10 (U = 2.7 eV on Mo)", "starting_structure": "a measured one from the Crystallography Open Database"}, "ground_state": {"method": "r²SCAN+U+rVV10", "program": "dft", "energy_above_hull_meV_per_atom": 8, "magnetic_order": "antiferromagnetic"}, "notes_on_the_results": {"notes": ["The second strongest line, at 323 cm⁻¹, is 88% as strong as the strongest, so a small error could make them change places.", "The Born charges, as means over directions and each element's atoms, are 1.23 for K, 3.85 for Mo and −1.05 for Cl. A line's dipole needn't follow from the mean Born charges, since their principal values run from −1.98 to −0.53 for Cl.", "The lowest vibration at Γ, at 12i cm⁻¹, is too near zero to tell whether the crystal would distort.", "The remaining notes are on the crystal's structure and ground state.", "The crystal's relaxation began in space group Fm-3m with 9 atoms in the primitive cell, and didn't keep that symmetry.", "The crystal lies 8 meV per atom above another structure of this formula, one from our own calculations in space group I4/m.", "The gap in r²SCAN+U+rVV10 may be too narrow, but a U on Mo or W can also open a gap in a crystal that is really a metal."]}, "run_times": {"this_property": ["r²SCAN+U+rVV10 finite-difference Γ-point phonons with their ground state (18 atoms, 60 k-points, spin-polarised): 4.9 h on 16 vCPUs (AMD EPYC).", "r²SCAN+U+rVV10 single point with Berry-phase polarisation, 28 runs (18 atoms, 144 k-points, spin-polarised): 25 s to 2.2 min each on 16 vCPUs (AMD EPYC), summing to 43 min.", "HSE06 single point (18 atoms, 24 k-points, spin-polarised): 39 min on 16 vCPUs (AMD EPYC).", "HSE06 DFPT permittivity and Born charges with their ground state (18 atoms, 24 k-points, further k-points of its own for the field's response, spin-polarised): 9.5 min on 32 vCPUs (AMD EPYC).", "Together these used 105 vCPU-hours."]}}